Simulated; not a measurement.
{"material": "P4/mmm MnGa(001) on I4₁md NbAs(001)", "family": "joints between two conductors", "design": {"substrate": "NbAs", "film": "MnGa", "fit": 1}, "method": "One abrupt interface between two stoichiometric slabs in vacuum, at 0 K, with the film strained to the substrate. Indices are on the axes of each space group's standard setting. Each crystal was relaxed beforehand in r²SCAN+rVV10 in VASP. The learned potential PET-MAD ranked its faces and endings, and with D3 chose the arrangement, and but for magnetic metals and some other magnets set the film's thinning and inner displacements and each slab's far face, which DFT holds as they are. On earlier builds of our DFT code (PAW, 480 eV, dipole correction), r²SCAN+rVV10 first relaxed up to 6 Å on each side of the interface, and the same atoms of each slab alone, for up to three pairs of endings. The reported pair is the one that then had the highest work of separation less the cost of its two cuts, which is the potential's less what the bare slabs gain in DFT. The (001) of NbAs is cut with its metal outermost. Wherever its bare slab's outer plane isn't yet wholly of As, the method starts that slab again with its outer bilayer slid and turned over, so that each Nb lies over an atom of As in the next bilayer, and each As over one of Nb. The film is then joined to the substrate again. PET-MAD, with D3, tries 48 placings of the two relaxed slabs as rigid bodies, and r²SCAN+rVV10 relaxes the best. That cell ends 0.77 J/m² below the first, so it's reported, and its positions from the learned potential are that placing's. In the reported joined cell, NbAs's outer plane is wholly of As. The other bare slab is the search's own, and may not be its lowest.", "check_against_measurements": {"summary": "The works were compared with published values for 30 pairs. The 6 pairs of solid elements, whose values rest on estimated surface energies, were 0.27 J/m² off (root mean square), but the 24 of a metal on a carbide, nitride or boride, mostly measured as liquid drops and then raised by 28% (the median by which the solid metals' calculated surface energies exceed their liquids' measured surface tensions), were 1.3 J/m² too high on average, and their differences hardly beat predicting none (1.15 against 1.26 J/m²). The work functions of 41 faces, nearly all of elements, were 0.31 eV off, and 0.11 eV too low on average. Works between other compounds, and the distance, are unchecked. About a fifth of the library was added after this comparison: most of its magnets, ordered alloys and semimetals, every crystal of over 24 atoms, and those with Pr, Nd or a noble gas.", "properties": {"work of separation": {"bar": "missed, with an error in a change of 1.18 J/m², against a bar of 0.45 and 1.44 for predicting no change", "least_change_taken_as_resolved": "1.45 J/m²"}, "contact potential": {"bar": "missed, with an error in a change of 0.41 eV, against a bar of 0.30 and 0.82 for predicting no change", "least_change_taken_as_resolved": "0.45 eV"}}}, "warnings": ["r²SCAN often makes a magnetic metal's moments too large, as it may MnGa's.", "Nothing tests how far the two crystals would react in time, or whether this interface could be grown. Other faces, endings or oxygen contents can give very different values."], "caution": "Some of these results are doubtful; see the notes after them.", "substrate": {"formula": "NbAs", "space_group": "I4_1md", "lattice_lengths_A": [3.454, 3.454, 11.718], "face": "(001)", "cells_in_the_ending": 1, "outer_planes_before_relaxing": "Nb, As at 1.0 Å, Nb at 2.9 Å", "on_the_relaxed_bare_face": "each element's outermost atom lies at a depth of 0.0 Å for As and 1.0 Å for Nb", "bare_work_function_eV": null}, "film": {"formula": "MnGa", "space_group": "P4/mmm", "lattice_lengths_A": [2.766, 2.766, 3.642], "face": "(001)", "cells_in_the_ending": 1, "outer_planes_before_relaxing": "Mn, Ga at 1.8 Å", "on_the_relaxed_bare_face": "each element's outermost atom lies at a depth of 0.0 Å for Mn and 1.8 Å for Ga", "note": "The lattice lengths are the unstrained crystal's, and the bare levels the strained film's.", "bare_work_function_eV": null}, "fit": "8 cells of MnGa(001) on 5 of NbAs(001), with [1-10] along [2-10], in 59.6 Å² and 104 atoms; the film is strained by −1.3% and −1.3% in the plane and +1.4% along its normal", "values": {"work_of_separation_J_per_m2": 2.83, "shortest_distance_across_A": 2.4, "contact_potential_eV": null}, "standard_errors": {}, "definitions": {"work_of_separation_J_per_m2": "The energy to part the interface into two relaxed slabs, with the film still strained.", "shortest_distance_across_A": "The shortest distance between an atom of the substrate and one of the film.", "contact_potential_eV": "The film's work function less the substrate's, on the bare faces that join."}, "search": ["the learned potential PET-MAD, with D3's dispersion, relaxed 32 placings of 2 pairs of endings, and has a work of separation of 5.18 J/m² for the first joined cell, against its own bare slabs", "NbAs ends, before relaxing and in one cell of its face, in Nb, As at 1.0 Å, Nb at 2.9 Å", "MnGa ends, before relaxing and in one cell of its face, in Mn, Ga at 1.8 Å", "the potential has no spin, and was given V in place of Mn", "in the search, magnetic MnGa kept its bulk's structure throughout"], "other_endings": null, "bonding": "shortest distance across 2.40 Å (Mn–As, the film's atom first); contacts within 1.17 times their covalent radii and 0.7 Å of both atoms' shortest: Mn–As 26.8 per nm² at 2.40–2.77 Å, Mn–Nb 6.7 per nm² at 3.08 Å", "magnetism": ["bulk MnGa is antiferromagnetic, with 3.4 µB on Mn, which came lowest from 6 collinear starts in VASP's r²SCAN before it was relaxed, by 32 meV for each magnetic atom; longer and non-collinear orders weren't tried, and the real crystal's may differ", "in our DFT code, by Hirshfeld's partition and not in VASP's spheres, its magnetic atoms nearest the interface have 3.6 µB on Mn, against 4.2 µB on Mn at the bare face; inside the slab they have 3.3 µB on Mn", "MnGa's cells are counted as magnetic ones, and its slab's moments needn't cancel", "with spins started as in the bulk, the joined cell has 1.3 µB, and its parts 8.2"], "moments_of_the_structures_atoms_bohr_magnetons": null, "structure": {"cell_A": [[3.454, 6.907, 0.0], [-6.907, 3.454, 0.0], [0.0, 0.0, 38.4]], "symbols": "As Nb As Nb As Nb As Nb As Nb As Nb As Nb As Nb As Nb As Nb As Nb As Nb As Nb As Nb As Nb As Nb As Nb As Nb As Nb As Nb Ga Mn Ga Mn Ga Mn Ga Mn Ga Mn Ga Mn Ga Mn Ga Mn Ga Mn Ga Mn Ga Mn Ga Mn Ga Mn Ga Mn Ga Mn Ga Mn Ga Mn Ga Mn Ga Mn Ga Mn Ga Mn Ga Mn Ga Mn Ga Mn Ga Mn Ga Mn Ga Mn Ga Mn Ga Mn Ga Mn Ga Mn Ga Mn", "substrate_atoms": 40, "positions_from_the_learned_potential_A": [[-1.73, 5.17, 6.92], [-3.45, 3.45, 7.84], [-3.45, 5.17, 9.84], [-1.73, 3.45, 10.81], [-3.45, 3.45, 12.75], [-1.73, 5.18, 13.69], [-1.73, 5.18, 16.5], [0.0, 3.45, 15.5], [-1.73, 8.63, 6.92], [-3.45, 6.9, 7.84], [-3.45, 8.63, 9.84], [-1.73, 6.9, 10.81], [-3.45, 6.9, 12.75], [-1.73, 8.63, 13.69], [-1.73, 1.72, 16.5], [0.0, 6.9, 15.5], [-5.18, 5.17, 6.92], [-3.45, 10.35, 7.84], [0.0, 1.72, 9.84], [-5.18, 3.45, 10.81], [-3.45, 10.36, 12.75], [-5.18, 5.18, 13.69], [-1.73, 8.63, 16.5], [-3.45, 3.45, 15.5], [1.72, 5.17, 6.92], [0.0, 3.45, 7.84], [0.0, 5.17, 9.84], [-5.18, 6.9, 10.81], [0.0, 3.45, 12.75], [1.73, 5.17, 13.69], [-5.18, 5.18, 16.5], [-3.45, 10.36, 15.5], [-1.73, 1.72, 6.92], [0.0, 6.9, 7.84], [0.0, 8.63, 9.84], [1.73, 6.9, 10.81], [0.0, 6.9, 12.75], [-1.73, 1.72, 13.69], [1.73, 5.18, 16.5], [-3.45, 6.9, 15.5], [-0.86, 6.03, 31.48], [-2.59, 6.9, 29.64], [-0.86, 6.03, 27.79], [-2.59, 6.9, 25.94], [-0.86, 6.03, 24.1], [-2.59, 6.9, 22.24], [-0.86, 6.03, 20.41], [-2.59, 6.9, 18.58], [-2.59, 2.58, 31.48], [-4.31, 3.44, 29.64], [-2.59, 2.58, 27.79], [-4.31, 3.44, 25.94], [-2.59, 2.58, 24.1], [-4.31, 3.44, 22.24], [-2.59, 2.58, 20.41], [-4.31, 3.44, 18.58], [0.0, 3.44, 31.48], [-1.72, 4.31, 29.64], [0.0, 3.44, 27.79], [-1.72, 4.31, 25.94], [0.0, 3.44, 24.1], [-1.72, 4.31, 22.24], [0.0, 3.44, 20.41], [-1.72, 4.31, 18.58], [-4.31, 7.76, 31.48], [0.87, 5.17, 29.64], [-4.31, 7.76, 27.79], [0.87, 5.17, 25.94], [-4.31, 7.76, 24.1], [0.87, 5.17, 22.24], [-4.31, 7.76, 20.41], [0.87, 5.17, 18.58], [1.73, 6.9, 31.48], [0.0, 7.76, 29.64], [1.73, 6.9, 27.79], [0.0, 7.76, 25.94], [1.73, 6.9, 24.1], [0.0, 7.76, 22.24], [1.73, 6.9, 20.41], [0.0, 7.76, 18.58], [-6.04, 4.31, 31.48], [-0.86, 1.72, 29.64], [-6.04, 4.31, 27.79], [-0.86, 1.72, 25.94], [-6.04, 4.31, 24.1], [-0.86, 1.72, 22.24], [-6.04, 4.31, 20.41], [-0.86, 1.72, 18.58], [-3.45, 5.17, 31.48], [-5.18, 6.03, 29.64], [-3.45, 5.17, 27.79], [-5.18, 6.03, 25.94], [-3.45, 5.17, 24.1], [-5.18, 6.03, 22.24], [-3.45, 5.17, 20.41], [-5.18, 6.03, 18.58], [-1.72, 8.62, 31.48], [-3.45, 9.49, 29.64], [-1.72, 8.62, 27.79], [-3.45, 9.49, 25.94], [-1.72, 8.62, 24.1], [-3.45, 9.49, 22.24], [-1.72, 8.62, 20.41], [-3.45, 9.49, 18.58]], "relaxed_positions_A": [[-1.73, 5.17, 6.92], [-3.45, 3.45, 7.84], [-3.45, 5.17, 9.84], [-1.73, 3.45, 10.81], [-3.45, 3.45, 12.76], [-1.73, 5.17, 13.67], [-1.75, 5.19, 16.44], [0.0, 3.45, 15.58], [-1.73, 8.63, 6.92], [-3.45, 6.9, 7.84], [-3.45, 8.63, 9.84], [-1.73, 6.9, 10.81], [-3.45, 6.9, 12.76], [-1.73, 8.63, 13.69], [-1.74, 1.7, 16.43], [-0.02, 6.91, 15.54], [-5.18, 5.17, 6.92], [-3.45, 10.35, 7.84], [0.0, 1.72, 9.84], [-5.18, 3.45, 10.81], [-3.45, 10.35, 12.75], [-5.18, 5.18, 13.67], [-1.73, 8.63, 16.56], [-3.46, 3.43, 15.55], [1.72, 5.17, 6.92], [0.0, 3.45, 7.84], [0.0, 5.17, 9.84], [-5.18, 6.9, 10.81], [0.0, 3.45, 12.76], [1.72, 5.17, 13.67], [-5.16, 5.16, 16.44], [-3.43, 10.35, 15.54], [-1.73, 1.72, 6.92], [0.0, 6.9, 7.84], [0.0, 8.63, 9.84], [1.73, 6.9, 10.81], [0.0, 6.9, 12.75], [-1.72, 1.72, 13.67], [1.75, 5.2, 16.43], [-3.45, 6.92, 15.55], [-0.86, 6.04, 31.46], [-2.59, 6.9, 29.61], [-0.86, 6.04, 27.76], [-2.59, 6.9, 25.92], [-0.86, 6.04, 24.07], [-2.57, 6.88, 22.22], [-0.87, 6.05, 20.44], [-2.2, 6.75, 18.36], [-2.59, 2.58, 31.46], [-4.32, 3.45, 29.61], [-2.59, 2.58, 27.76], [-4.32, 3.45, 25.92], [-2.59, 2.58, 24.07], [-4.34, 3.47, 22.22], [-2.6, 2.57, 20.44], [-4.7, 3.6, 18.36], [0.0, 3.45, 31.46], [-1.73, 4.31, 29.61], [0.0, 3.45, 27.76], [-1.73, 4.31, 25.92], [0.0, 3.45, 24.07], [-1.74, 4.28, 22.22], [0.0, 3.45, 20.29], [-1.92, 3.71, 18.33], [-4.32, 7.76, 31.46], [0.86, 5.17, 29.61], [-4.32, 7.76, 27.76], [0.86, 5.17, 25.92], [-4.32, 7.76, 24.07], [0.84, 5.19, 22.22], [-4.3, 7.78, 20.44], [0.26, 5.38, 18.31], [1.73, 6.9, 31.46], [0.0, 7.76, 29.61], [1.73, 6.9, 27.76], [0.0, 7.76, 25.92], [1.73, 6.9, 24.07], [0.02, 7.79, 22.23], [1.73, 6.9, 20.24], [0.16, 8.15, 18.35], [-6.04, 4.31, 31.46], [-0.86, 1.72, 29.61], [-6.04, 4.31, 27.76], [-0.86, 1.72, 25.92], [-6.04, 4.31, 24.07], [-0.84, 1.71, 22.22], [-6.04, 4.3, 20.44], [-0.25, 1.52, 18.31], [-3.45, 5.17, 31.46], [-5.18, 6.04, 29.61], [-3.45, 5.17, 27.76], [-5.18, 6.04, 25.92], [-3.45, 5.17, 24.07], [-5.17, 6.06, 22.22], [-3.45, 5.17, 20.24], [-4.98, 6.64, 18.33], [-1.73, 8.63, 31.46], [-3.45, 9.49, 29.61], [-1.73, 8.63, 27.76], [-3.45, 9.49, 25.92], [-1.73, 8.63, 24.07], [-3.47, 9.47, 22.23], [-1.73, 8.63, 20.34], [-3.61, 9.1, 18.35]], "largest_force_eV_per_A": 0.069}, "notes_on_the_results": {"warnings": ["Real MnGa of this structure is a ferromagnet (arXiv:1309.0298), unlike this order.", "The joined cell has rearranged, moving an atom of Nb in NbAs by 2.1 Å, and another search could end elsewhere.", "Alone, the slab of NbAs has rearranged, moving an atom of Nb by 2.1 Å, much as in the joined cell. Its bare levels are that slab's, and the work is measured against it.", "The new slab is one more start, and not a search of the face's reconstructions, and the second joined cell is one more placing. A lower joined cell would have a higher work, and could have another line-up and dipole. The comparison with measurements had each search's own bare slabs and joined cell, so it doesn't test a work that is found this way.", "The pairs of endings were ranked before this one was started again, and another could come first if it were too. The standard errors don't allow for that, or for a tie between endings.", "Only the first pair of endings was started again, so the others' values aren't given.", "Another pair of endings tied with the first, in that ranking or in the potential's alone."], "why_null": "Values of bare_work_function_eV, contact_potential_eV, other_endings and moments_of_the_structures_atoms_bohr_magnetons that aren't known to be sound are left out."}, "run_times": ["structure search with the learned potential PET-MAD and D3 (104 atoms): 88 s on 16 vCPUs (Intel Xeon).", "r²SCAN+rVV10 relaxation of a slab in our DFT code, 5 runs (40 to 104 atoms): 59 to 1,313 s each on 16 vCPUs (Intel Xeon).", "r²SCAN+rVV10 single point of a slab in our DFT code, 2 runs (104 atoms): 183 to 594 s each on 60 vCPUs (Intel Xeon).", "r²SCAN+rVV10 single point of a slab in our DFT code, 3 runs (40 to 64 atoms): 17 to 191 s each on 16 vCPUs (Intel Xeon).", "r²SCAN+rVV10 single point of a slab, with spin, in our DFT code, 3 runs (64 to 104 atoms): 27 to 367 s each on 16 vCPUs (AMD EPYC, Intel Xeon).", "r²SCAN+rVV10 single point of a slab in our DFT code, 2 runs (40 atoms): 38 to 39 s each on 8 vCPUs (AMD EPYC).", "r²SCAN+rVV10 relaxation of a slab in our DFT code (40 atoms): 47 s on 8 vCPUs (AMD EPYC).", "search of a film's placings with the learned potential PET-MAD and D3 (104 atoms): 53 s on 16 vCPUs (Intel Xeon).", "r²SCAN+rVV10 relaxation of a slab in our DFT code (104 atoms): 1,528 s on 16 vCPUs (Intel Xeon)."]}